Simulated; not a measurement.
{"formula": "Ba4Ru3O10", "space_group": "Cmce", "property": "electric field gradients and quadrupole couplings", "method": {"name": "r²SCAN", "program": "dft", "known_error": "In our tests on 74 crystals, none a known magnet or with a U, 83 quadrupole couplings lay typically 10% from the measured ones, but small ones can be far off, and in four salts with nearly degenerate d orbitals Fe's Mössbauer splittings were mostly 1.6 to 3 times too large."}, "notes": ["The gradients are for atoms at rest. Vzz is the tensor's principal value of largest size. A coupling is the size of eQVzz/h, for the isotope's tabulated quadrupole moment Q (Stone, IAEA, INDC(NDS)-0833, 2021). A site's number counts its element's sites in the structure's order.", "The gradients are those of the magnetic state, whose order, uneven filling of the orbitals or slight distortion can give a site a gradient or an asymmetry that the structure's symmetry forbids. Where it makes a site's atoms differ, the largest is given. An NQR line leaves out the hyperfine field of that order, which would split it.", "The remaining notes are on the crystal's structure and ground state.", "r²SCAN can choose the wrong magnetic order, or give one to a crystal that really has none."], "caution": "The crystal's structure or ground state is in some doubt; see the notes after the results.", "values": {"sites": {"Ba1": {"Vzz_1e21_V_per_m2": -5.07, "asymmetry": 0.76, "isotope": "137Ba", "quadrupole_coupling_size_MHz": 28.9, "highest_NQR_line_MHz": 15.8}, "Ba2": {"Vzz_1e21_V_per_m2": 6.75, "asymmetry": 0.49, "isotope": "137Ba", "quadrupole_coupling_size_MHz": 38.5, "highest_NQR_line_MHz": 20.0}, "Ru1": {"Vzz_1e21_V_per_m2": 13.1, "asymmetry": 0.45, "isotope": "101Ru", "quadrupole_coupling_size_MHz": 146, "highest_NQR_line_MHz": 42.2}, "Ru2": {"Vzz_1e21_V_per_m2": -4.89, "asymmetry": 0.53, "isotope": "101Ru", "quadrupole_coupling_size_MHz": 54.4, "highest_NQR_line_MHz": 15.5}, "O1": {"Vzz_1e21_V_per_m2": 9.14, "asymmetry": 0.23, "Vzz_axis": "towards a neighbouring Ru", "isotope": "17O", "quadrupole_coupling_size_MHz": 5.66, "highest_NQR_line_MHz": 1.68}, "O2": {"Vzz_1e21_V_per_m2": -6.23, "asymmetry": 0.31, "Vzz_axis": "along a", "isotope": "17O", "quadrupole_coupling_size_MHz": 3.86, "highest_NQR_line_MHz": 1.14}, "O3": {"Vzz_1e21_V_per_m2": 6.94, "asymmetry": 0.44, "Vzz_axis": "along b (towards a neighbouring Ru)", "isotope": "17O", "quadrupole_coupling_size_MHz": 4.3, "highest_NQR_line_MHz": 1.25}, "O4": {"Vzz_1e21_V_per_m2": -6.32, "asymmetry": 0.47, "Vzz_axis": "at 90° to its shortest bond (to Ru)", "isotope": "17O", "quadrupole_coupling_size_MHz": 3.91, "highest_NQR_line_MHz": 1.13}}}, "structure": {"cell": {"a": 5.779, "b": 13.271, "c": 13.104}, "sites": [["Ba", "8f", 0, 0.0352, 0.3619], ["Ba", "8f", 0, 0.2385, 0.111], ["Ru", "4a", 0, 0, 0], ["Ru", "8f", 0, 0.1241, 0.8509], ["O", "8e", 0.25, 0.3776, 0.25], ["O", "8f", 0, 0.0338, 0.1533], ["O", "8f", 0, 0.2319, 0.3537], ["O", "16g", 0.2295, 0.1114, 0.9638]], "relaxed_in": "r²SCAN", "starting_structure": "a calculated one from the Materials Project"}, "ground_state": {"method": "r²SCAN", "program": "dft", "energy_above_hull_meV_per_atom": 0, "magnetic_order": "antiferromagnetic"}, "notes_on_the_results": {"notes": ["By Löwdin's projections, O1's p orbital along the axis of Vzz holds 1.50 electrons, and the two across it 1.71 each on average; O3's p orbital along the axis of Vzz holds 1.50 electrons, and the two across it 1.70 each on average; O4's p orbital along the axis of Vzz holds 1.73 electrons, and the two across it 1.58 each on average. These counts move charge from anions to cations, so they compare only between sites with like neighbours, and to about 0.03 electron. They can explain a change of tens of percent in a gradient, but no smaller one.", "The remaining notes are on the crystal's structure and ground state.", "Without a U, the gap in r²SCAN of a compound with moments on an open d shell can be several times too narrow.", "The ground state leaves out spin–orbit coupling, which is strong on Ru, and can change or remove the moments, and with them the order and any gap."]}, "run_times": {"this_property": ["r²SCAN single point with electric field gradients (34 atoms, 80 k-points, spin-polarised): 56 s on 16 vCPUs (AMD EPYC).", "r²SCAN single point (34 atoms, 80 k-points, spin-polarised): 67 s on 16 vCPUs (AMD EPYC).", "Together these used 33 vCPU-minutes."]}}